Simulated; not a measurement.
{"material": "amorphous SiO₂/largely crystalline HfO₂ with an oxide layer of 75% Li and 25% Dy", "family": "dipole layers between amorphous silica and largely crystalline hafnia", "design": {"dopant": "Li", "codopant": "Dy", "share": 25}, "added_cations_1e14_per_cm2": {"Dy": 1.81, "Li": 5.44}, "method": "Learned potentials made this structure. NEP89 quenched the two films, and PET-MAD relaxed them, and then, with every mass set to 25 u, melted the middle of the stack at 5000 K, held it at 3200 K for 4.5 ps, cooled it to 1400 K in 9 ps and then to 100 K, and relaxed it. r²SCAN in our DFT code at 500 eV (PAW, Γ point, dipole correction) then relaxed it for up to 12 steps, towards 0.12 eV/Å. Atoms tagged 0 stayed where the potentials put them, and those tagged 2 moved as one body. The undoped stacks' and crystalline oxides' values were calculated beforehand in our DFT code, with the same PAW files. A threshold shift is the vacuum step of a blank, which is the same stack with a layer of HfO₂, less this stack's. The learned potential is poor for open 4f shells, so it melted Y in place of Dy, and only the DFT relaxation tells the two apart. There Dy is trivalent, with its 4f electrons held in the core, so their levels are left out of the gap.", "check_against_measurements": "This method missed its check: for six elements, differences between mean shifts were 0.32 V off, where 0.25 was allowed and predicting no change gives 0.44. That supports a large change's direction, and not its size. The other quantities are unchecked. Measured with Dy alone, in other stacks: about −0.25 V from a 1 nm cap, of which an unknown share reached the interface (Van Elshocht et al., Journal of Vacuum Science and Technology B 27, 209, 2009). No measured shift was compared for Li.", "limits": "There is no silicon channel, gate metal or fixed charge, and the layer was put at the interface by hand. The potentials have no explicit long-range electrostatics. PET-MAD's energies favour large dipoles more than r²SCAN's do, so it probably exaggerates differences between layers. The slab's free faces can set its gap. The melt's height is fixed by an assumed volume for each oxide, which the added thickness mostly repeats.", "note": "This is one small glass. Its step scatters from glass to glass by 0.6 to 1.2 V, depending on the layer, so only the mean of many is a prediction. A state's shares are as our DFT code divides it among the atoms, and another division would give other shares.", "caution": "Some of these results are doubtful; see the notes after them.", "zero_of_the_shifts": "The blank only adds HfO₂ to HfO₂, which should shift nothing, yet its vacuum step lies 0.26 ± 0.05 V from that of the stack with no layer, for an unknown cause. So the zero of these shifts is unsure by about that much, and those from the blank were mostly more negative than the measured ones.", "threshold_shift_of_all_cells_V": {"mean": -0.707, "standard_error": 0.075, "cells": 128, "mean_from_the_stack_with_no_layer": -0.443}, "r2SCAN": {"vacuum_step_hafnia_less_silica_eV": -1.022, "slab_gap_eV": 3.759, "highest_filled_state_shares": {"O": 0.93, "Si": 0.04, "Hf": 0.0, "Li": 0.02, "Dy": 0.0}, "lowest_empty_state_shares": {"O": 0.4, "Si": 0.01, "Hf": 0.56, "Li": 0.01, "Dy": 0.02}, "threshold_shift_V": -0.819, "largest_force_left_eV_per_angstrom": 0.084, "dopants": {"Dy": {"effective_coordination_number": 5.52, "oxygen_bond_angstrom": 2.29, "share_of_its_oxygens_on_Si": 0.38, "share_of_its_oxygens_on_Hf": 0.85}, "Li": {"effective_coordination_number": 2.94, "oxygen_bond_angstrom": 1.955, "share_of_its_oxygens_on_Si": 0.88, "share_of_its_oxygens_on_Hf": 0.5}}, "Si_O_Si_bridges": 42, "oxygens_on_one_Si": 13, "O_O_bonds": 0}, "structure_from_the_learned_potentials": {"cell_angstrom": [10.5, 10.5, 28.0], "elements": "O Si O Si O O Si Si O Si O Si O O O O Si O O O O Si Si O O O Si O O O O O Si O O O O Si O O O O Si O O Si Si Si O O O Si O O Si O O O O O O Si Si O O O O O Si Si Si Si O Hf O O Hf O O O Hf Hf O O O Hf O Hf O Hf O O Hf O O O O Hf O O O O O Hf Hf O O Hf Hf O O Hf Hf O Hf O O Hf O O O O O O O O Hf O Hf O Hf O O O O O O Hf O O O Hf Hf Hf Li O Li O O O Li O O Li Dy Li Dy Li", "tags": "00111000011111000101011110011001010101110110101111110011011000000000001111222222211212111121222212111111212122222222212111122221112212121111211111111111111111", "positions_angstrom": [[10.264, 2.8, 5.481], [2.263, 7.018, 7.026], [9.158, 6.551, 13.371], [7.091, 10.474, 12.641], [4.06, 4.968, 12.963], [3.798, 2.827, 8.271], [10.419, 5.594, 7.521], [8.931, 3.667, 5.99], [3.517, 6.931, 6.023], [5.64, 7.791, 15.442], [4.636, 1.186, 10.189], [3.56, 2.414, 9.848], [7.525, 4.071, 11.574], [4.247, 8.925, 10.037], [2.628, 7.058, 8.606], [5.298, 7.05, 7.846], [6.586, 6.3, 8.439], [1.007, 1.109, 14.279], [7.691, 7.498, 8.504], [8.806, 6.299, 10.542], [1.378, 5.684, 6.842], [2.184, 2.023, 14.99], [7.896, 7.518, 13.264], [9.065, 2.486, 9.967], [0.284, 0.101, 11.185], [4.754, 1.205, 6.329], [3.985, 2.627, 6.666], [6.533, 10.01, 10.93], [5.129, 9.41, 15.507], [5.816, 10.239, 8.3], [1.142, 0.468, 6.111], [4.47, 7.036, 14.599], [9.658, 3.0, 8.551], [5.519, 0.035, 13.232], [2.437, 2.69, 6.118], [1.616, 4.855, 11.79], [10.167, 6.987, 8.298], [7.424, 5.65, 11.116], [4.021, 3.801, 10.736], [7.991, 9.026, 12.594], [7.506, 3.908, 5.204], [1.727, 8.467, 10.601], [5.299, 10.221, 9.896], [3.308, 9.922, 7.421], [9.798, 2.968, 12.455], [5.055, 7.336, 6.259], [0.619, 9.545, 10.046], [9.061, 7.412, 9.362], [6.345, 5.698, 9.916], [7.698, 1.387, 11.885], [9.591, 8.822, 9.915], [3.176, 4.98, 11.546], [1.452, 8.335, 6.518], [1.031, 9.946, 8.518], [3.086, 7.766, 10.011], [2.136, 2.024, 10.308], [5.306, 8.948, 6.036], [3.57, 6.531, 10.996], [6.11, 4.337, 17.572], [5.923, 6.235, 5.394], [10.247, 4.506, 8.703], [1.723, 9.815, 7.096], [6.281, 4.722, 5.965], [6.855, 5.044, 7.454], [4.933, 3.802, 6.037], [8.547, 2.899, 7.373], [9.44, 5.187, 6.3], [0.447, 2.175, 7.966], [0.943, 2.064, 6.397], [4.836, 10.209, 6.994], [4.336, 10.325, 14.336], [8.532, 2.73, 11.516], [3.762, 1.368, 14.718], [2.318, 0.7, 18.328], [0.623, 6.426, 22.733], [0.618, 8.867, 22.794], [9.373, 2.479, 22.372], [2.369, 6.475, 20.774], [4.118, 6.424, 22.731], [2.37, 1.227, 20.79], [2.369, 7.721, 22.363], [5.158, 3.034, 16.442], [0.869, 2.274, 18.767], [9.369, 9.2, 20.981], [0.196, 8.653, 15.517], [5.872, 2.479, 22.372], [3.888, 5.228, 19.073], [9.552, 1.306, 14.888], [2.077, 1.913, 16.601], [2.615, 6.999, 18.721], [5.866, 6.479, 20.773], [6.456, 3.652, 15.12], [0.622, 5.062, 21.256], [2.37, 3.945, 20.975], [7.621, 8.868, 22.796], [0.62, 3.624, 22.791], [7.629, 0.354, 19.131], [9.37, 7.723, 22.365], [7.637, 5.677, 19.168], [9.317, 3.184, 15.205], [9.565, 0.59, 16.778], [0.791, 5.237, 19.077], [6.088, 1.262, 16.823], [2.065, 8.241, 15.424], [4.12, 10.314, 21.272], [4.085, 10.371, 19.124], [9.373, 6.475, 20.777], [3.196, 5.385, 14.821], [7.621, 10.315, 21.275], [5.872, 3.95, 20.977], [7.621, 1.182, 22.749], [2.371, 2.477, 22.372], [0.62, 10.314, 21.273], [9.374, 3.945, 20.973], [7.624, 5.062, 21.254], [0.624, 1.18, 22.749], [4.118, 8.866, 22.792], [9.47, 1.507, 18.718], [4.121, 1.18, 22.748], [9.23, 5.596, 16.793], [5.959, 7.115, 16.838], [2.67, 6.71, 16.669], [0.721, 7.723, 18.525], [5.871, 9.204, 20.985], [7.624, 3.624, 22.787], [5.871, 1.231, 20.79], [5.869, 7.722, 22.363], [2.122, 9.6, 17.064], [10.342, 9.172, 17.428], [0.492, 10.369, 19.06], [4.12, 5.061, 21.256], [2.369, 9.2, 20.981], [8.779, 8.163, 17.943], [9.371, 1.226, 20.791], [4.365, 7.731, 18.87], [7.618, 6.427, 22.727], [4.071, 2.277, 18.317], [5.689, 0.953, 18.728], [3.547, 4.209, 16.362], [7.902, 0.454, 14.163], [4.12, 3.622, 22.788], [8.008, 4.13, 16.498], [5.718, 6.192, 18.587], [9.5, 6.414, 18.581], [0.655, 1.979, 11.2], [6.821, 6.599, 12.299], [8.585, 10.262, 10.635], [7.03, 7.799, 14.61], [2.99, 9.482, 13.986], [8.484, 2.983, 18.001], [1.452, 10.333, 12.726], [1.633, 6.447, 14.308], [1.988, 3.553, 14.42], [4.877, 6.759, 12.643], [2.284, 3.806, 18.233], [5.417, 3.648, 12.398], [0.166, 4.891, 13.409], [6.869, 10.482, 15.741]]}, "structure_after_r2SCAN": {"cell_angstrom": [10.5, 10.5, 28.0], "elements": "O Si O Si O O Si Si O Si O Si O O O O Si O O O O Si Si O O O Si O O O O O Si O O O O Si O O O O Si O O Si Si Si O O O Si O O Si O O O O O O Si Si O O O O O Si Si Si Si O Hf O O Hf O O O Hf Hf O O O Hf O Hf O Hf O O Hf O O O O Hf O O O O O Hf Hf O O Hf Hf O O Hf Hf O Hf O O Hf O O O O O O O O Hf O Hf O Hf O O O O O O Hf O O O Hf Hf Hf Li O Li O O O Li O O Li Dy Li Dy Li", "tags": "00111000011111000101011110011001010101110110101111110011011000000000001111222222211212111121222212111111212122222222212111122221112212121111211111111111111111", "positions_angstrom": [[10.264, 2.8, 5.481], [2.263, 7.018, 7.026], [9.155, 6.756, 13.324], [7.076, 10.635, 12.491], [4.134, 5.062, 12.876], [3.798, 2.827, 8.271], [10.419, 5.594, 7.521], [8.931, 3.667, 5.99], [3.517, 6.931, 6.023], [5.596, 8.065, 15.193], [4.696, 1.238, 10.152], [3.581, 2.429, 9.864], [7.666, 4.216, 11.667], [4.217, 8.978, 10.0], [2.628, 7.058, 8.606], [5.298, 7.05, 7.846], [6.586, 6.3, 8.439], [1.122, 1.383, 14.037], [7.691, 7.498, 8.504], [8.862, 6.348, 10.535], [1.378, 5.684, 6.842], [2.231, 2.308, 14.794], [7.933, 7.755, 13.147], [9.143, 2.571, 9.999], [0.253, 0.162, 11.113], [4.754, 1.205, 6.329], [3.985, 2.627, 6.666], [6.479, 9.993, 10.93], [5.03, 9.636, 15.387], [5.816, 10.239, 8.3], [1.142, 0.468, 6.111], [4.468, 7.32, 14.287], [9.658, 3.0, 8.551], [5.568, 0.269, 13.157], [2.437, 2.69, 6.118], [1.63, 4.928, 11.732], [10.167, 6.987, 8.298], [7.474, 5.75, 11.118], [3.939, 3.886, 10.591], [8.114, 9.231, 12.446], [7.506, 3.908, 5.204], [1.724, 8.493, 10.597], [5.289, 10.255, 9.876], [3.308, 9.922, 7.421], [9.748, 2.791, 12.501], [5.055, 7.336, 6.259], [0.624, 9.558, 10.032], [9.069, 7.442, 9.341], [6.392, 5.696, 9.922], [7.532, 1.528, 11.659], [9.61, 8.84, 9.885], [3.203, 5.027, 11.484], [1.452, 8.335, 6.518], [1.031, 9.946, 8.518], [3.08, 7.808, 9.989], [2.229, 1.898, 10.448], [5.306, 8.948, 6.036], [3.596, 6.592, 10.955], [6.162, 4.548, 17.279], [5.923, 6.235, 5.394], [10.247, 4.506, 8.703], [1.723, 9.815, 7.096], [6.281, 4.722, 5.965], [6.855, 5.044, 7.454], [4.933, 3.802, 6.037], [8.547, 2.899, 7.373], [9.44, 5.187, 6.3], [0.447, 2.175, 7.966], [0.943, 2.064, 6.397], [4.836, 10.209, 6.994], [4.354, 10.606, 14.196], [8.501, 2.784, 11.496], [3.819, 1.675, 14.556], [2.342, 0.914, 18.036], [0.667, 6.673, 22.378], [0.662, 9.115, 22.44], [9.417, 2.727, 22.017], [2.413, 6.722, 20.42], [4.162, 6.672, 22.377], [2.414, 1.475, 20.436], [2.413, 7.968, 22.009], [5.21, 3.247, 16.165], [0.882, 2.529, 18.507], [9.413, 9.447, 20.627], [0.228, 8.917, 15.15], [5.916, 2.727, 22.017], [3.936, 5.454, 18.751], [9.634, 1.674, 14.468], [2.104, 2.179, 16.394], [2.626, 7.236, 18.378], [5.91, 6.726, 20.419], [6.502, 3.922, 14.809], [0.666, 5.309, 20.902], [2.414, 4.193, 20.62], [7.665, 9.115, 22.442], [0.664, 3.871, 22.436], [7.684, 0.578, 18.786], [9.414, 7.971, 22.01], [7.7, 5.931, 18.796], [9.383, 3.537, 14.962], [9.617, 0.89, 16.416], [0.865, 5.525, 18.719], [6.177, 1.488, 16.49], [2.093, 8.527, 15.071], [4.164, 10.561, 20.918], [4.11, 10.583, 18.781], [9.417, 6.723, 20.423], [3.203, 5.655, 14.644], [7.665, 10.563, 20.92], [5.916, 4.197, 20.622], [7.665, 1.429, 22.395], [2.415, 2.724, 22.018], [0.664, 10.561, 20.918], [9.418, 4.193, 20.618], [7.668, 5.309, 20.899], [0.668, 1.428, 22.394], [4.162, 9.113, 22.438], [9.513, 1.762, 18.358], [4.165, 1.427, 22.393], [9.324, 5.887, 16.455], [5.969, 7.264, 16.503], [2.722, 6.98, 16.332], [0.758, 8.01, 18.136], [5.915, 9.451, 20.63], [7.668, 3.872, 22.432], [5.915, 1.479, 20.436], [5.913, 7.969, 22.009], [2.153, 9.871, 16.705], [10.358, 9.468, 17.029], [0.53, 10.607, 18.713], [4.164, 5.309, 20.901], [2.413, 9.448, 20.627], [8.804, 8.451, 17.56], [9.415, 1.474, 20.437], [4.389, 7.944, 18.524], [7.662, 6.674, 22.373], [4.187, 2.504, 18.011], [5.738, 1.131, 18.379], [3.619, 4.44, 16.13], [7.982, 0.709, 13.914], [4.164, 3.87, 22.434], [8.056, 4.45, 16.249], [5.748, 6.405, 18.269], [9.553, 6.727, 18.233], [0.577, 2.052, 11.019], [6.856, 6.771, 12.231], [8.844, 10.166, 10.887], [7.005, 8.2, 14.404], [3.027, 9.814, 13.707], [8.539, 3.278, 17.712], [1.79, 10.837, 12.351], [1.632, 6.685, 14.042], [1.965, 3.849, 14.305], [4.896, 6.928, 12.423], [2.345, 4.016, 17.982], [5.881, 4.075, 13.066], [0.179, 5.125, 13.357], [7.131, 10.685, 15.546]]}, "notes_on_the_results": {"known_limit": "Where our DFT code holds a lanthanide's 4f shell in the core, it uses pslibrary's PAW files with an added f projector. That projector was set by agreement with VASP, so a repeat in VASP isn't wholly independent. "}, "run_times": ["melt and quench of 2 cells with the learned potential PET-MAD, 64 runs (158 atoms): 2,567 to 4,824 s each on 4 vCPUs (AMD EPYC, Intel Xeon).", "r²SCAN relaxation in our DFT code, 128 runs (158 atoms): 110 to 700 s each on 16 vCPUs (AMD EPYC, Intel Xeon).", "HSE06 single point in our DFT code, 4 runs (158 atoms): 462 to 659 s each on 16 vCPUs (AMD EPYC)."]}